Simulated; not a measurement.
{"formula": "CaScGa3", "space_group": "Cmcm", "property": "Bader charges", "method": {"name": "r²SCAN, with Bader's analysis of the density", "program": "our DFT code", "known_error": "In our tests on over 100 crystals, our DFT code's and VASP's mean charges of an element differed by 0.01 e in the median, and by about 0.3 e at most, in perchlorates, where our DFT code's match a calculation with all the electrons."}, "notes": ["Sites are numbered by element in the order of the structure's list, and are given only where an element's atoms differ by 0.05 e or more.", "A Bader charge is not an oxidation state: in a salt it's usually smaller, and in an alloy it also counts how the atoms share the space.", "Our own script averages the atoms' charges, and gives any maximum of the density on a bond between two like atoms of a non-metal or metalloid to those atoms.", "Electrons between the atoms, as in an electride, count as an atom's unless the density has a maximum there."], "structure": {"cell": {"a": 4.013, "b": 25.284, "c": 4.167}, "sites": [["Ca", "4c", 0, 0.0771, 0.25], ["Sc", "4c", 0, 0.7933, 0.25], ["Ga", "4c", 0, 0.3755, 0.25], ["Ga", "4c", 0, 0.4749, 0.25], ["Ga", "4c", 0, 0.6821, 0.25]], "relaxed_in": "r²SCAN", "starting_structure": "a calculated one from the Alexandria database"}, "values": {"mean_charges_e": {"Ca": 1.37, "Sc": 1.5, "Ga": -0.95}, "charges_of_unlike_sites_e": {"Ga1": -0.9, "Ga2": -0.65, "Ga3": -1.31}, "mean_basin_volumes_Å3": {"Ca": 14.2, "Sc": 13.3, "Ga": 26.1}}, "ground_state": {"method": "r²SCAN", "program": "our DFT code", "energy_above_hull_meV_per_atom": 55, "magnetic_order": "none"}, "run_times": {"this_property": ["Our DFT code, r²SCAN single point with Bader charges (10 atoms, 480 k-points): 50 s on 4 vCPUs (AMD EPYC)."]}}